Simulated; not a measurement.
{"step": "Al(CH3)2Cl* → Al(CH3)2* + Cl*", "covered_by": "CH3*, 12 in the cell, or 8.6 a nm²", "face": "Al₃Ta(110)", "about": "Part of a network of reactions for the thermal atomic layer deposition of Al3Ta on itself. The slab was cut from the crystal at rev-vdW-DF2's lattice (a = 3.846, c = 8.550 Å), and is 8.1 Å thick, with its lowest 57% of atoms held and Al outermost. In rev-vdW-DF2 it had the lowest surface energy of 23 endings of 9 low-index faces that aren't polar, each in its smallest cell, at chemical potentials midway between those of the film's equilibria with its two neighbouring solids. In rev-vdW-DF2's tests of this slab with Cl, CO and an adatom, a finer k-mesh than the energies' moved an energy of adsorption by up to 0.01 eV (0.7%), a wider cell (where the site was the same) by 0.01 eV (0.6%), and more held layers by 0.04 eV (2.3%), where the percentages are of those energies' mean size.", "method": "Plane-wave PAW DFT in our DFT code. rev-vdW-DF2 made the structures and vibrations, from starts that learned potentials proposed, and r²SCAN+rVV10, optB88-vdW and RPBE are single points on those structures. optB88-vdW is close kin to rev-vdW-DF2, so their agreement shows little. RPBE has no dispersion, so it binds large fragments too weakly, to the slab and to each other. A star marks what is adsorbed. Energies are electronic, with no zero-point energy unless they say so. PET-MAD ran with D3 dispersion. The slab is Al66Ta18, with its lowest 48 atoms held, in a cell of 1.40 nm² by 27.5 Å, with a dipole correction. Its k-mesh is 2×2 shifted for structures and 3×3 for energies, which are extrapolated from a Gaussian smearing of 0.2 eV. Each energy had a search for lower electronic states. rev-vdW-DF2's also tested for a magnet, and the other methods have spin only where it found one. In a bond or a structure the slab's atoms are marked (s) and the layer's (l), and z is from the slab's highest atom under the layer alone. Atoms count as bonded within 1.22 times the sum of their covalent radii plus 0.1 Å, and hollows of different stacking aren't told apart. Wavenumbers are with the slab held still, so by the reduced mass the stretch of a bond to one of its atoms is too low, by up to about half where that atom is much the lighter. The layer is held still too, so the stretch of a heavy atom's bond to one of its light atoms can be several times too low. The layer's copies are spectators, and whatever the equation names is added to them. Every structure has that same count, which stay whole on the slab but are arranged anew, and its energy is taken against the layer alone, as its own search arranged it, which needn't be the lowest way. What is added can squeeze the spectators into the rest of a small cell, which can cost more than on a wide face at this coverage. Only a metal atom that is added, bare or in a complex, may bond to spectators, and not if one of its ligands is their like. Any other bond to one counts as another species, and so as another step. Whether such a layer would form, or last at a process's temperature, isn't tested here. Each reactant and product is at its lowest found, in a cell of its own with the whole layer. But Al(CH3)2Cl* was sought by landing the free molecule, so a lower form may lie behind a barrier. A path may pass through such a form, and the values still count from the given one.", "the_layer_alone_in_rev-vdW-DF2": {"copies_by_their_bonds": {"C to 1 Al": 9, "C to 1 Al and 1 Ta; H to 1 Ta": 3}}, "search": "The learned potential PET-MAD began 36 scans and 80 guesses with the bonds half made, tried tops in 144 further arrangements of the spectators, and refined the lowest. A further search put DFT's top on the clean face among the spectators.", "known_errors": ["Against 15 barriers of small molecules on Ru, Rh, Ir and NiAl, derived from measurements (three are those of functionals that match molecular beams, one of them RPBE), the mean absolute error was 0.41 eV (46% of the mean size) in rev-vdW-DF2, 0.50 (55%) in r²SCAN+rVV10, 0.35 (39%) in optB88-vdW and 0.16 (18%) in RPBE. On average rev-vdW-DF2 put the 7 from the gas 0.56 eV (77%) too low, the 5 splittings on the surface 0.29 eV (31%) too low and the 3 recombinations 0.28 eV (22%) too high. In rev-vdW-DF2, 29 differences between them of over 0.2 eV (0.87 on average) were 58% off, and 86% had the right sign. So rev-vdW-DF2 missed our pass mark (0.2 eV and 25%, with differences under 50% off and 85% right in sign). RPBE met it. Trends between faces are barely tested. No measured case had a halogen, a precursor or a large ligand, or was on Mo or a silicide.", "In all 26 whole reactions that were checked against tabulated enthalpies (of metal halides, carbonyls and RuO₄), all four methods put the way from the gaseous precursor to the film too far uphill, by a mean 1.6 to 1.9 eV a molecule (47% to 57% of the mean size). Their spread doesn't show this error, and how it's shared among the steps is unknown.", "That check is of clean faces. Among spectators only two values were checked, water's binding among O on Ru and CO's barrier to burning among O on Rh (with 0.44 of a layer, against the measured 0.5), and the mean absolute error was 0.18 eV (20% of the mean size) in rev-vdW-DF2, 0.33 (37%) in r²SCAN+rVV10, 0.18 (21%) in optB88-vdW and 0.27 (30%) in RPBE. These are too few for a pass.", "A lower arrangement may exist. A fragment that is no step's reactant has seldom had such a start.", "Of 161 random states and tops on covered faces, a search twice as long from another seed found one lower by over 0.1 eV for 29 (18%), by 1.12 eV at most, and only a higher one for 25. It found one for 1 of the 2 that had none.", "In 14 random cases with no spin in the narrower cells, VASP's r²SCAN+rVV10 gave the saddles' heights over their two ends within 0.008 eV of this program's on average (1.0% of their mean size), and 0.04 eV at worst."], "outcome": "Its barrier is unknown, which doesn't show that the step is slow. At the top that was found, a spectator had reacted or been pushed off, or an atom of the slab had left its site. That may mean that the layer leaves it no room or reacts with it, or only that the search failed.", "notes": ["Al(CH3)2Cl* is bound differently on the clean face (Al to 3 Al and 1 Ta; C to 1 Al; Cl to 1 Al), so the two faces' values are of unlike states."], "doubts": ["Some of these results are doubtful; see the notes after them."], "notes_on_the_results": {"doubts": ["Al(CH3)2*, with the layer, moves an atom of the slab by about 1.26 Å, so it doesn't simply lie on the face as that was cut.", "In rev-vdW-DF2 1 of 4 starts of Al(CH3)2* didn't stay as they were. The lowest of those moved an atom of the surface by 2.1 Å, 0.09 eV below the given state, which may be short-lived."]}, "run_times": ["a search for a fragment's layers with the learned potential PET-MAD (172 atoms): 5,309 s on 16 vCPUs (AMD EPYC).", "anneals by molecular dynamics, and relaxations with a learned potential, and not DFT (132 atoms): 122 s on one shared H100.", "relaxations with a learned potential, and not DFT (132 atoms): 1 s on one shared H100.", "rev-vdW-DF2 relaxation of a slab in our DFT code, 4 runs (132 atoms): 141 to 228 s each on 16 vCPUs (AMD EPYC).", "rev-vdW-DF2 single point on a slab in our DFT code, with a search for lower electronic states, 3 runs (132 to 142 atoms): 26 to 483 s each on 16 vCPUs (AMD EPYC, Intel Xeon).", "a search for a fragment's poses with the learned potential PET-MAD (94 atoms): 876 s on 16 vCPUs (AMD EPYC).", "a search for a step's saddles with the learned potential PET-MAD, 3 runs (94 to 142 atoms): 1,428 to 3,866 s each on 16 vCPUs (AMD EPYC).", "a search for a fragment's poses among spectators with the learned potential PET-MAD (142 atoms): 1,909 s on 16 vCPUs (Intel Xeon).", "rev-vdW-DF2 search for a saddle and its ends in our DFT code, with the learned potential PET-MAD choosing the steps (142 atoms): 1,684 s on 16 vCPUs (AMD EPYC).", "r²SCAN+rVV10 single point on a slab in our DFT code, with a search for lower electronic states, 2 runs (132 to 142 atoms): 181 to 334 s each on 16 vCPUs (AMD EPYC, Intel Xeon).", "optB88-vdW single point on a slab in our DFT code, with a search for lower electronic states, 2 runs (132 to 142 atoms): 84 to 86 s each on 16 vCPUs (AMD EPYC, Intel Xeon).", "RPBE single point on a slab in our DFT code, with a search for lower electronic states, 2 runs (132 to 142 atoms): 79 to 87 s each on 16 vCPUs (AMD EPYC, Intel Xeon).", "rev-vdW-DF2 force constants of an adsorbate by finite differences in our DFT code, 2 runs (142 atoms): 928 to 1,194 s each on 16 vCPUs (Intel Xeon)."]}